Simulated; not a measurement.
{"formula": "LiSbS2", "space_group": "C2/c", "property": "Bader charges", "method": {"name": "r²SCAN, with Bader's analysis of the density", "program": "our DFT code", "known_error": "In our tests on over 100 crystals, our DFT code's and VASP's mean charges of an element differed by 0.01 e in the median, and by about 0.3 e at most, in perchlorates, where our DFT code's match a calculation with all the electrons."}, "notes": ["A Bader charge is not an oxidation state: in a salt it's usually smaller, and in an alloy it also counts how the atoms share the space.", "Our own script averages the atoms' charges, and gives any maximum of the density on a bond between two like atoms of a non-metal or metalloid to those atoms.", "The values leave out spin–orbit coupling.", "The remaining notes are on the crystal's structure and ground state.", "A real form can lie above another if it is made at high pressure or temperature. DFT can also misrank two forms, as r²SCAN puts rutile above anatase, and hcp Co above bcc."], "caution": "The crystal's structure or ground state is in some doubt; see the notes after the results.", "structure": {"cell": {"a": 7.962, "b": 7.979, "c": 6.721, "beta": 126.03}, "sites": [["Li", "4e", 0, 0.1262, 0.25], ["Sb", "4e", 0, 0.6441, 0.25], ["S", "8f", 0.2288, 0.1531, 0.7422]], "relaxed_in": "r²SCAN", "starting_structure": "a calculated one from the Materials Project"}, "values": {"mean_charges_e": {"Li": 0.91, "Sb": 1.27, "S": -1.09}, "mean_basin_volumes_Å3": {"Li": 4.1, "Sb": 21.3, "S": 30.4}}, "ground_state": {"method": "r²SCAN", "program": "our DFT code", "energy_above_hull_meV_per_atom": 15, "magnetic_order": "none"}, "notes_on_the_results": {"notes": ["The remaining notes are on the crystal's structure and ground state.", "The crystal lies 15 meV per atom above another structure of this formula, one from our own calculations in space group Pnma.", "Without spin–orbit coupling, a narrow gap in r²SCAN of a compound of Sb, Te, Hg or Tl can be too wide as well as too narrow."]}, "run_times": {"this_property": ["Our DFT code, r²SCAN single point with Bader charges (8 atoms, 245 k-points): 9 s on 4 vCPUs (AMD EPYC)."]}}